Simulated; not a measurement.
{"formula": "TaVMo2B4", "space_group": "Amm2", "property": "plasma frequency and Fermi velocity", "method": {"name": "r²SCAN", "program": "The DFT code and BoltzTraP2 26.3.1", "known_error": "In our tests on 28 metals, its plasma frequencies missed the measured ones by 13% in the median and were mostly too high, most of all in the magnets Fe and FeSn, at 1.7 and 2.6 times the measured."}, "notes": ["BoltzTraP2 interpolated the bands from 1050 irreducible k-points. The sums over the Fermi surface are at 300 K, without spin–orbit coupling. The plasma frequency is Drude's, unscreened. All electrons are taken to have one mean free path λ, which isn't calculated. Correlations that make electrons heavier are left out."], "structure": {"cell": {"a": 6.141, "b": 3.167, "c": 8.414}, "sites": [["Ta", "2a", 0, 0, 0], ["V", "2b", 0.5, 0, 0.0018], ["Mo", "4c", 0.2559, 0, 0.2919], ["B", "2a", 0, 0, 0.7075], ["B", "2b", 0.5, 0, 0.7022], ["B", "4c", 0.2571, 0, 0.5836]], "relaxed_in": "r²SCAN", "starting_structure": "a calculated one, made by putting other elements into a structure from the Materials Project or the Crystallography Open Database and relaxing it with the learned potential PET-OMat"}, "values": {"plasma_frequency_eV": 5.27, "rms_fermi_velocity_1e5_m_per_s": 4.9, "resistivity_times_mean_free_path_1e-16_ohm_m2": 9.41, "lowest_plasma_frequency_eV": 4.84, "highest_plasma_frequency_eV": 5.52, "resistivity_times_mean_free_path_along_best_axis_1e-16_ohm_m2": 8.68, "resistivity_times_mean_free_path_along_worst_axis_1e-16_ohm_m2": 11.1}, "ground_state": {"method": "r²SCAN", "program": "dft", "energy_above_hull_meV_per_atom": 12, "magnetic_order": "none"}, "notes_on_the_results": {"notes": ["The plasma frequency is 5.52 eV along c, 5.42 along a and 4.84 along b, with a root mean square of 5.27. On their own k-mesh, these sums have 0.45 states per eV and atom at the Fermi level.", "The resistivity times λ is 8.68 × 10⁻¹⁶ Ω m² along c, 8.81 along a and 11.1 along b, with a harmonic mean of 9.41."]}, "run_times": {"this_property": ["r²SCAN single point with band energies (8 atoms, 540 k-points, bands at 168 k-points): 19 s on 4 vCPUs (AMD EPYC).", "r²SCAN single point with band energies, 4 runs (8 atoms, 540 k-points): from 10 s (bands at 320 k-points) to 15 s (bands at 1,050 k-points) on 16 vCPUs (AMD EPYC), summing to 48 s.", "BoltzTraP2, band interpolation and Boltzmann transport, 3 runs (8 atoms, 6 bands): from 5 s (168 irreducible k-points) to 9 s (1,050 irreducible k-points) on 4 vCPUs (Intel Xeon), summing to 20 s.", "Together these used 15 vCPU-minutes."]}}